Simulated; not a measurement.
{"formula": "Ti2Mo2C3", "space_group": "C2/m", "property": "surface energy and work function", "of": {"face": "(1 0 0)", "termination": "half a plane of C, with TiMo at 1.27 Å beneath it as cut"}, "method": {"name": "r²SCAN on a slab", "program": "dft", "known_error": "In our r²SCAN tests, work functions were 0.2 eV too low on average and up to 0.7 (37 faces of 16 crystals), and five elements' mean surface energies within 21% of measurement; compounds' are untested."}, "notes": ["The surface stress is rough: in our test on one face of a metal, it went from 0.8 to 1.9 N/m with the mesh and the thickness.", "The cut leaves half of one plane on each side, and a face that ends in a whole plane can have very different values.", "The slab is bare and stoichiometric. A learned potential (PET-OMat) chose its cut and starting positions, from which r²SCAN relaxed it. A reconstruction may have been missed, and no other thickness was tried."], "structure": {"cell": {"a": 10.071, "b": 3.045, "c": 5.271, "beta": 101.48}, "sites": [["Ti", "4i", 0.3749, 0, 0.1232], ["Mo", "4i", 0.1329, 0, 0.363], ["C", "2a", 0, 0, 0], ["C", "4i", 0.2501, 0, 0.7542]], "relaxed_in": "r²SCAN", "starting_structure": "a calculated one, made by putting other elements into a structure from the Materials Project or the Crystallography Open Database and relaxing it with the learned potential PET-OMat", "slab": {"atoms": 42, "thickness_A": 14.8, "surface_cell": {"a": 5.27, "b": 6.09, "gamma": 90.0}}}, "values": {"surface_energy_J_per_m2": 3.12, "work_function_eV": 5.03, "tensile_surface_stress_averaged_over_directions_N_per_m": 0.2, "outer_atoms_move_out_from_slab_middle_A": {"C": -0.11}}, "ground_state": {"method": "r²SCAN", "program": "dft", "energy_above_hull_meV_per_atom": 35, "magnetic_order": "none"}, "notes_on_the_results": {"notes": ["The cut breaks 24.9 Ti–Mo (3.06 Å), 12.5 Ti–C (2.16 Å), 6.2 Mo–C (2.11 Å), 6.2 Mo–Mo (3.29 Å) and 6.2 Ti–Ti (3.06 Å) bonds per nm², for the two new faces together.", "Another cut of this face gives 3.39 J/m², as the mean of its two sides."]}, "run_times": {"this_property": ["The learned potential PET-OMat, first guess at the structure, which DFT may not use (7 atoms): 10 s on 4 vCPUs (AMD EPYC).", "The learned potential PET-OMat, screening and relaxations of candidate slabs, 3 runs (at most 112 atoms): from 29 s (1 face) to 2.9 min (15 faces) on 16 vCPUs (AMD EPYC), summing to 4.4 min.", "r²SCAN relaxation in a fixed cell (35 atoms, 36 k-points, cell with vacuum, 6 steps): 4 s on one H100 GPU.", "r²SCAN relaxation in a fixed cell (21 atoms, 84 k-points, cell with vacuum, 5 steps): 25 s on 16 vCPUs (AMD EPYC).", "r²SCAN single point (35 atoms, 81 k-points, cell with vacuum): 4 s on one H100 GPU.", "r²SCAN single point (7 atoms, 2,430 k-points): 19 s on 16 vCPUs (AMD EPYC).", "r²SCAN single point, 2 runs: 68 s (7 atoms, 2,574 k-points) and 78 s (21 atoms, 198 k-points, cell with vacuum) on 4 vCPUs (Intel Xeon).", "r²SCAN relaxation in a fixed cell, 2 runs (cell with vacuum): 32 s (21 atoms, 84 k-points, 6 steps) and 50 s (42 atoms, 42 k-points, 5 steps) on 16 vCPUs (AMD EPYC).", "r²SCAN single point, 4 runs: from 28 s (14 atoms, 1,386 k-points) to 58 s (42 atoms, 99 k-points, cell with vacuum) on 16 vCPUs (AMD EPYC), summing to 2.8 min.", "Together these used 2.6 vCPU-hours and 8 s of an H100.", "These runs were for 4 cuts of its faces together."]}}